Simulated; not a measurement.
{"property": "core-level binding energies and their shifts (XPS)", "surface": "bare W(110)", "species": "What this step leaves on the surface.", "step": "Dissociative adsorption, on bare W(110): HfCl₄ dissociates at its bond to Cl", "equation": "HfCl₄ → HfCl₃* + Cl*", "notation": "A star marks what is bound to the surface.", "molecules": ["HfCl₄, hafnium tetrachloride"], "structure_from": "r²SCAN+rVV10 in our DFT code relaxed it, after a search with a learned potential. In that functional the step's energy is -3.20 eV, where a negative one is downhill. That doesn't show that the step occurs, and the product may have lower forms.", "series": ["Core levels after a step on several surfaces: HfCl₄ dissociates at its bond to Cl, changing the surface", "Core levels after a step on bare W(110): MCl₄ dissociates at its bond to Cl, changing the central atom M", "Core levels after a step on bare W(110): HfL₄ dissociates at its bond to L, changing the ligand L"], "slab": "The slab was cut from the bulk crystal, with 4 atomic layers. The lowest 2 are held at the bulk's places. Here its cell has 64 W, Hf and 4 Cl in all, on 1.13 nm², which makes 0.88 of the added species per nm².", "definition": "A binding energy is the energy that takes one electron out of that atom's core shell, with the other electrons relaxed and the nuclei held, as in the main line of an X-ray photoelectron spectrum (XPS). It counts from the Fermi level. For a shift from a gas, the clean face's work function is added. A shift is this line less the other, so that a positive one is a higher binding energy. Its initial-state part is the change in the depth of the shell's Kohn–Sham level without a hole, and its final-state part is the rest, which is negative where the hole is better screened. Satellites, multiplets and vibrations are left out.", "method": "Plane-wave PAW DFT in VASP 6.6.1, in r²SCAN, RPBE and PBEsol, all on that one structure, with a cutoff of 450 eV, real-space projectors, Gaussian smearing of 0.15 eV, a Γ-centred 3×3 mesh, and the Coulomb kernel cut off across the vacuum. The PAW files are W_sv_GW, Hf_sv_GW and Cl_GW. Each energy is the difference of two self-consistent total energies, with and without the hole (ΔSCF). The hole is spherical and has no spin, and the rest of the core is frozen. The runs have no spin. The electron goes to the Fermi level. Our own classical correction, for a charge and its mirror image with the calculated dipole, takes out the repulsion of the hole's periodic images. Charges are Bader's, from critic2, and count the hole's own. They're only a rough guide to a shift, since a hole makes its atom's basin swell, and the border between two atoms of one element moves easily. So a species' gain of Bader electrons overstates what the hole draws from the slab, most of all where its atom is bonded to the surface. A bond here is a distance within about 0.4 Å of the sum of two covalent radii.", "scale": "The calculation gives only differences, so each functional is made to match one measured line of each element, which no shift depends on: Hf 4f7/2 at 14.2 eV from the Fermi level in hafnium (as given by the X-Ray Data Booklet); Cl 2p3/2 at 207.39 eV in HCl gas (as given by Beach, 1985); W 4f7/2 at 31.4 eV from the Fermi level in tungsten (as given by the X-Ray Data Booklet).", "known_errors": "Our lab check was on faces of metals, clean and with atoms or small molecules. r²SCAN missed 19 measured shifts of the substrate's own top atoms by 0.07 eV on average, or 20% of their mean size (RPBE by 0.06 eV and PBEsol by 0.06 eV), and by 0.1 at most, and had the right sign in 15 of the 15 of 0.2 eV or more. It missed 34 binding energies by 0.20 eV on average, or 0.05% (RPBE by 0.26 eV and PBEsol by 0.27 eV), and by 0.7 at most. In a change of those from one species or surface to another it missed by 0.29 eV, or 23% of the changes' mean size. That met our own marks. It had no case like this one, with such a species on this sort of substrate, so these values' errors may be larger. A transition metal's own line in a compound is less sure: r²SCAN missed 6 measured shifts of Ti, Cr, Fe and Co between gases by 0.45 eV on average, or 18% (HSE06 by 0.30 eV). The scale of Hf is set in a metallic crystal, and carries over to other materials less well. On such scales r²SCAN's binding energies of gases were off from measurements by -0.1 to +0.1 eV for Sn, -1.2 to -0.3 eV for Ti, -1.1 to -0.3 eV for Cr, +0.3 to +0.4 eV for Fe and +0.2 to +0.9 eV for Co (at most 0.3%), and no other element was tested. A distance between such a line and another element's has that error too, and shifts between like compounds should be surer. On the molecules by which we chose the PAW files, r²SCAN's shifts differed on average from those of all-electron PySCF, whose whole core relaxes, by 0.04 eV for Hf (2%; 3 molecules; 0.25 eV in the final-state part alone), 0.09 eV for Cl (3%; 7 molecules; 0.03 eV in the final-state part alone) and 0.07 eV for W (1%; 4 molecules; 0.03 eV in the final-state part alone). In tests on Al, Cu or Ru, a line moved by 0.02 eV on average and 0.07 at most with the holes twice as far apart, at the same coverage (6 holes, in PBEsol); by 0.01 eV on average and 0.02 at most with a finer k-mesh (6 holes, in PBEsol); by 0.04 eV on average and 0.14 at most with a cutoff of 600 eV and exact projectors (6 holes, in r²SCAN). At the top of a tall species the holes' distance moved one by 0.11 eV. No thicker slab of a metal was tested. No shift of a surface species from a free molecule was checked against measurements, and such a one also has the error of the face's vacuum level. The lines are for this coverage, and include the field of the species in the other cells. In three PBEsol tests outside metals, a quarter of the coverage moved a line by 0.14 to 0.37 eV, or 14 to 27% of the species' change to the vacuum level. A line also depends on its structure: bonds 0.02 Å shorter moved one molecule's Hf 4f by 0.22 eV.", "substrate": {"about": "Its own lines are of a hole in a supercell of 64 atoms of the bulk crystal, at the slab's calculated lattice. The scales' crystals have lattices of their own, so even a pure metal's line can differ a little from the one that sets its scale.", "binding_energy_eV": {"W 4f7/2": {"r²SCAN": 31.39, "RPBE": 31.39, "PBEsol": 31.39}}, "clean_face's_work_function_eV": {"r²SCAN": 4.92, "RPBE": 4.68, "PBEsol": 4.92}, "work_function_with_the_species_in_r²SCAN_eV": 4.84}, "lines": [{"line": "Hf 4f7/2", "atom": "Hf1", "which_is": "Hf in Cl3Hf, bonded to 3 Cl, and to 4 W of the surface", "atoms_like_it_with_itself": 1, "bond_lengths_ang": {"Cl": [2.34, 2.42, 2.43], "surface W": [2.76, 3.08, 3.16, 3.32]}, "height_over_the_clean_face's_outermost_heavy_atom_ang": 2.4, "binding_energy_eV": {"r²SCAN": 15.38, "RPBE": 15.31, "PBEsol": 15.25}, "shifts": [{"from": "free HfCl4's Hf bonded to 4 Cl", "eV": {"r²SCAN": -3.97, "RPBE": -3.92, "PBEsol": -3.72}, "initial-state_part_in_r²SCAN_eV": -0.85, "final-state_part_in_r²SCAN_eV": -3.12}], "in_r²SCAN": {"bader_charge_without_and_with_the_hole_e": [1.81, 1.35], "species'_gain_of_bader_electrons_with_the_hole": 1.29, "correction_for_the_hole's_images_already_included_eV": 0.0}}, {"line": "Cl 2p3/2", "atom": "Cl2", "which_is": "Cl, bonded to 3 W of the surface", "atoms_like_it_with_itself": 1, "bond_lengths_ang": {"surface W": [2.5, 2.56, 2.57]}, "height_over_the_clean_face's_outermost_heavy_atom_ang": 1.9, "binding_energy_eV": {"r²SCAN": 199.61, "RPBE": 199.65, "PBEsol": 199.69}, "shifts": [{"from": "free HfCl4's Cl bonded to Hf", "eV": {"r²SCAN": -1.6, "RPBE": -1.69, "PBEsol": -1.54}, "initial-state_part_in_r²SCAN_eV": 1.41, "final-state_part_in_r²SCAN_eV": -3.01}], "in_r²SCAN": {"bader_charge_without_and_with_the_hole_e": [-0.64, -0.13], "species'_gain_of_bader_electrons_with_the_hole": 0.54, "correction_for_the_hole's_images_already_included_eV": 0.0}}, {"line": "Cl 2p3/2", "atom": "Cl3", "which_is": "Cl in Cl3Hf, bonded to Hf, and to W of the surface", "atoms_like_it_with_itself": 2, "bond_lengths_ang": {"Hf": [2.43], "surface W": [2.59]}, "height_over_the_clean_face's_outermost_heavy_atom_ang": 2.7, "binding_energy_eV": {"r²SCAN": 199.14, "RPBE": 199.19, "PBEsol": 199.21}, "shifts": [{"from": "free HfCl4's Cl bonded to Hf", "eV": {"r²SCAN": -2.07, "RPBE": -2.15, "PBEsol": -2.01}, "initial-state_part_in_r²SCAN_eV": 0.54, "final-state_part_in_r²SCAN_eV": -2.61}], "in_r²SCAN": {"bader_charge_without_and_with_the_hole_e": [-0.65, -0.08], "species'_gain_of_bader_electrons_with_the_hole": 0.65, "range_of_the_like_atoms'_initial-state_shifts_from_this_one_eV": [0.0, 0.18], "correction_for_the_hole's_images_already_included_eV": -0.01}}, {"line": "Cl 2p3/2", "atom": "Cl4", "which_is": "Cl in Cl3Hf, bonded to Hf", "atoms_like_it_with_itself": 1, "bond_lengths_ang": {"Hf": [2.34]}, "height_over_the_clean_face's_outermost_heavy_atom_ang": 4.1, "doubt": "The hole draws much of an electron from the slab, although it lies over 4 Å above the surface. That state may be weak in a spectrum, whose main line would then lie higher.", "binding_energy_eV": {"r²SCAN": 198.77, "RPBE": 198.82, "PBEsol": 198.81}, "shifts": [{"from": "free HfCl4's Cl bonded to Hf", "eV": {"r²SCAN": -2.44, "RPBE": -2.52, "PBEsol": -2.41}, "initial-state_part_in_r²SCAN_eV": -0.48, "final-state_part_in_r²SCAN_eV": -1.96}], "in_r²SCAN": {"bader_charge_without_and_with_the_hole_e": [-0.64, 0.03], "species'_gain_of_bader_electrons_with_the_hole": 0.74, "correction_for_the_hole's_images_already_included_eV": -0.09}}, {"line": "W 4f7/2", "atom": "W5", "which_is": "surface W bonded to 10 W, and to Cl and Hf of the species", "atoms_like_it_with_itself": 3, "bond_lengths_ang": {"W": "2.71 to 3.25", "species Cl": [2.59], "species Hf": [3.08]}, "height_over_the_clean_face's_outermost_heavy_atom_ang": 0.1, "binding_energy_eV": {"r²SCAN": 31.25, "RPBE": 31.26, "PBEsol": 31.27}, "shifts": [{"from": "the substrate's own line", "eV": {"r²SCAN": -0.14, "RPBE": -0.13, "PBEsol": -0.12}, "initial-state_part_in_r²SCAN_eV": 0.0, "final-state_part_in_r²SCAN_eV": -0.14}], "in_r²SCAN": {"bader_charge_without_and_with_the_hole_e": [0.1, -0.49], "range_of_the_like_atoms'_initial-state_shifts_from_this_one_eV": [-0.01, 0.05], "correction_for_the_hole's_images_already_included_eV": 0.0}}, {"line": "W 4f7/2", "atom": "W6", "which_is": "surface W bonded to 10 W, and to Hf of the species", "atoms_like_it_with_itself": 1, "bond_lengths_ang": {"W": "2.67 to 3.25", "species Hf": [2.76]}, "height_over_the_clean_face's_outermost_heavy_atom_ang": 0.0, "binding_energy_eV": {"r²SCAN": 30.86, "RPBE": 30.9, "PBEsol": 30.91}, "shifts": [{"from": "the substrate's own line", "eV": {"r²SCAN": -0.53, "RPBE": -0.49, "PBEsol": -0.48}, "initial-state_part_in_r²SCAN_eV": -0.47, "final-state_part_in_r²SCAN_eV": -0.06}], "in_r²SCAN": {"bader_charge_without_and_with_the_hole_e": [-0.29, -0.91], "correction_for_the_hole's_images_already_included_eV": 0.0}}, {"line": "W 4f7/2", "atom": "W7", "which_is": "surface W bonded to 10 W, and to Cl of the species", "atoms_like_it_with_itself": 2, "bond_lengths_ang": {"W": "2.69 to 3.17", "species Cl": [2.57]}, "height_over_the_clean_face's_outermost_heavy_atom_ang": 0.0, "binding_energy_eV": {"r²SCAN": 31.23, "RPBE": 31.23, "PBEsol": 31.25}, "shifts": [{"from": "the substrate's own line", "eV": {"r²SCAN": -0.16, "RPBE": -0.16, "PBEsol": -0.14}, "initial-state_part_in_r²SCAN_eV": 0.03, "final-state_part_in_r²SCAN_eV": -0.19}], "in_r²SCAN": {"bader_charge_without_and_with_the_hole_e": [0.1, -0.46], "correction_for_the_hole's_images_already_included_eV": 0.0}}], "agreement_of_the_functionals": {"shifts_whose_sign_they_agree_on": 7, "shifts_whose_sign_they_disagree_on": 0, "their_mean_span": "0.11 eV, or 7% of the shifts' mean size"}, "clean_face's_top_atoms'_binding_energies_in_r²SCAN_eV": ["W bonded to 10 W, 0.0 Å deep: 31.16", "W bonded to 14 W, 2.2 Å deep: 31.40"], "structure": {"about": "In Å, with z along the outward normal. The atoms with lines are numbered, and the rest of the species and the slab's nearest atoms follow.", "cell_ang": [[10.951, 0.0, 0.0], [-3.65, 10.325, 0.0], [0.0, 0.0, 21.0]], "atoms": ["Hf1 0.00 0.00 0.00", "Cl2 2.96 -2.55 -0.50", "Cl3 -2.09 1.21 0.25", "Cl4 1.59 0.47 1.65", "W5 -1.05 -1.70 -2.35", "W6 0.82 0.96 -2.45", "W7 4.45 -1.65 -2.39", "Cl -1.01 -2.19 0.19", "W 1.66 -1.58 -2.40", "W 2.62 -4.24 -2.40", "W -1.94 0.94 -2.32", "W 1.71 2.23 -4.62", "W 7.14 -1.67 -2.45", "W -0.14 -0.36 -4.60", "W 3.52 -2.94 -4.58", "W 5.36 -0.36 -4.60", "W 3.54 0.93 -2.43", "W -1.95 -2.94 -4.60", "W -0.12 3.53 -2.43", "W -0.13 -4.27 -2.45", "W 5.39 -4.27 -2.42", "W 2.61 3.49 -2.44", "W -1.03 2.22 -4.59", "W 2.62 -0.37 -4.59", "W 6.26 -2.94 -4.59", "W 6.25 0.92 -2.45", "W -2.87 -4.25 -2.46", "W 0.79 -2.94 -4.58", "W -2.85 -0.37 -4.59"]}, "run_times": ["the ground state of a slab in VASP, in PBEsol and then RPBE and then r²SCAN (69 atoms): 3,223 s on 16 vCPUs (Intel Xeon).", "a core hole of a slab in VASP, in PBEsol and then RPBE and then r²SCAN, 7 runs (69 atoms): 4,777 to 11,372 s each on 16 vCPUs (AMD EPYC, Intel Xeon)."]}